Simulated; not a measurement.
{"property": "core-level binding energies and their shifts (XPS)", "surface": "bare Ge(100), with buckled dimers (p(2×2))", "species": "HCl (hydrogen chloride), after a reaction on the surface. It is split into Cl (bonded to the surface's Ge) and H (bonded to the surface's Ge). Within the adsorbate 1 Cl–H bond opened.", "structure_from": "r²SCAN+rVV10 in our DFT code relaxed it, after a search with a learned potential. That search was for the whole adsorbate and met this product on the way, so other products may lie lower, and the barrier to it wasn't calculated. In that functional it lies at -1.96 eV from the clean slab and the free adsorbate.", "series": ["Core levels of the products of the adsorption of the hydrides of Si, P, S and Cl on bare Ge(100), with buckled dimers (p(2×2)), changing the element", "Core levels of the products of the adsorption of the hydrogen halides on bare Ge(100), with buckled dimers (p(2×2)), changing the halogen", "Core levels of the products of the adsorption of chlorinating gases on bare Ge(100), with buckled dimers (p(2×2)), changing the gas", "Core levels of the products of the adsorption of HCl on the bare (100) faces of group IV, changing the crystal", "Core levels of the products of the adsorption of HCl on Ge(100), changing how the surface is ended"], "slab": "The slab was cut from the bulk crystal, with 7 atomic layers and an H-capped back. The lowest 2 layers and their H are held. Here its cell has 56 Ge, 17 H and Cl in all, on 1.28 nm², which makes 0.78 of the added species per nm². The p(2×2) buckling stands in for the real face's closely related c(4×2).", "definition": "A binding energy is the energy that takes one electron out of that atom's core shell, with the other electrons relaxed and the nuclei held, as in the main line of an X-ray photoelectron spectrum (XPS). It counts from the clean face's vacuum level, with the substrate's own lines held where they are on the clean face, as spectra are aligned in practice. A measured spectrum counts from the sample's Fermi level, and so lies several eV lower, so it's the distances between the lines here, the substrate's included, that compare with one. A shift is this line less the other, so that a positive one is a higher binding energy. Its initial-state part is the change in the depth of the shell's Kohn–Sham level without a hole, and its final-state part is the rest, which is negative where the hole is better screened. Satellites, multiplets and vibrations are left out.", "method": "Plane-wave PAW DFT in VASP 6.6.1, in r²SCAN, HSE06 and PBEsol, all on that one structure, with a cutoff of 450 eV, real-space projectors, Gaussian smearing of 0.05 eV, a shifted 2×2 mesh, and the Coulomb kernel cut off across the vacuum. The PAW files are Ge_d, H and Cl_GW. Each energy is the difference of two self-consistent total energies, with and without the hole (ΔSCF). The hole is spherical and has no spin, and the rest of the core is frozen. The runs have no spin. The electron leaves the slab. Our own classical correction turns the thin slab, with a hole in every cell, into a thick solid with one hole. It treats the hole as a charge in a layered dielectric (after Komsa and Pasquarello, Phys. Rev. Lett. 110, 095505, 2013), whose permittivity is the slab's own answer to a field in r²SCAN. With a hole the bands' fillings are held, with few or no empty bands, so VASP's warnings of too few bands and of their order are expected. The energy is minimised until a step gains under 3 meV, or for at most 16 steps (twice, if those still gain over 30), in PBEsol from the ground state's orbitals, and then in each other functional from the last one's. That aims at the state which grows out of the ground state, though where the hole pulls an empty level down, electrons can drift into it. Ge's 3d shell is in the valence, so a hole in its 3p shell stands in for one in 3d. HSE06 took one point of that mesh, plus r²SCAN's change from there to the whole mesh. Charges are Bader's, from critic2, and count the hole's own. They're only a rough guide to a shift, since a hole makes its atom's basin swell, and the border between two atoms of one element moves easily. So a species' gain of Bader electrons overstates what the hole draws from the slab, most of all where its atom is bonded to the surface. A bond here is a distance within about 0.4 Å of the sum of two covalent radii.", "scale": "The calculation gives only differences, so each functional is made to match one measured line of each element, which no shift depends on: Cl 2p3/2 at 207.39 eV in HCl gas (as given by Beach, 1985); Ge 3d5/2 at 36.85 eV in GeH4 gas (our estimate from the unresolved doublet's 36.9 eV in Perry and Jolly, 1973, on a later calibration).", "known_errors": "Our lab check was on bare and ended faces of Si, Ge, diamond and SiC, small organic molecules on Si and Ge, and bare III–V faces. r²SCAN missed 31 measured shifts between two lines of one element in one sample by 0.12 eV on average, or 25% of their mean size (HSE06 by 0.12 eV and PBEsol by 0.14 eV), and by 0.6 at most, and had the right sign in 24 of the 25 of 0.2 eV or more. It missed 6 distances between lines of unlike elements by 0.17 eV on average, or 0.06% (HSE06 by 0.16 eV and PBEsol by 0.24 eV), and by 0.3 at most. In a change of those from one species or surface to another it missed by 0.23 eV, or 25% of the changes' mean size. That met our own marks. On the molecules by which we chose the PAW files, r²SCAN's shifts differed on average from those of all-electron PySCF, whose whole core relaxes, by 0.09 eV for Cl (3%; 7 molecules; 0.03 eV in the final-state part alone) and 0.04 eV for Ge (1%; 5 molecules; 0.10 eV in the final-state part alone). In tests on a few insulators and semiconductors, a line moved by 0.03 eV on average and 0.16 at most with the holes twice as far apart, at the same coverage (21 holes, in PBEsol); by 0.03 eV on average and 0.10 at most with a thicker slab (9 holes, in PBEsol); by 0.01 eV on average and 0.08 at most with a finer k-mesh (15 holes, in PBEsol); by 0.03 eV on average and 0.13 at most with a cutoff of 600 eV and exact projectors (9 holes, in r²SCAN). No shift of a surface species from a free molecule was checked against measurements, and such a one also has the error of the face's vacuum level. The lines are for this coverage, and include the field of the species in the other cells. In three PBEsol tests outside metals, a quarter of the coverage moved a line by 0.14 to 0.37 eV, or 14 to 27% of the species' change to the vacuum level. A line also depends on its structure: bonds 0.02 Å shorter moved one molecule's Hf 4f by 0.22 eV.", "substrate": {"about": "Its own lines are of a hole on one atom near the clean slab's middle, which is only 4 Å under its outermost atoms, moved by their initial-state shifts to the mean of that element's atoms there.", "binding_energy_eV": {"Ge 3d5/2": {"r²SCAN": 33.8, "HSE06": 33.82, "PBEsol": 33.82}}, "standard_deviation_of_those_atoms'_levels_in_r²SCAN_eV": {"Ge": 0.07}, "electronic_permittivity_in_the_slab's_middle_in_r²SCAN": 15.8, "change_of_the_vacuum_level_from_the_clean_face's_in_r²SCAN_eV": 0.25}, "lines": [{"line": "Cl 2p3/2", "atom": "Cl1", "which_is": "Cl, bonded to Ge of the surface", "atoms_like_it_with_itself": 1, "bond_lengths_ang": {"surface Ge": [2.19]}, "height_over_the_clean_face's_outermost_heavy_atom_ang": 1.6, "binding_energy_eV": {"r²SCAN": 203.09, "HSE06": 203.04, "PBEsol": 203.08}, "shifts": [{"from": "free HCl's Cl bonded to H", "eV": {"r²SCAN": -4.3, "HSE06": -4.35, "PBEsol": -4.31}, "initial-state_part_in_r²SCAN_eV": -0.81, "final-state_part_in_r²SCAN_eV": -3.49}], "in_r²SCAN": {"bader_charge_without_and_with_the_hole_e": [-0.57, 0.07], "species'_gain_of_bader_electrons_with_the_hole": 0.36, "correction_for_the_hole's_images_already_included_eV": 2.43}}, {"line": "Ge 3d5/2", "atom": "Ge2", "which_is": "surface Ge bonded to 3 Ge, and to Cl of the species", "atoms_like_it_with_itself": 1, "bond_lengths_ang": {"Ge": [2.46, 2.46, 2.51], "species Cl": [2.19]}, "height_over_the_clean_face's_outermost_heavy_atom_ang": -0.5, "binding_energy_eV": {"r²SCAN": 34.24, "HSE06": 34.28, "PBEsol": 34.21}, "shifts": [{"from": "the substrate's own line", "eV": {"r²SCAN": 0.44, "HSE06": 0.46, "PBEsol": 0.39}, "initial-state_part_in_r²SCAN_eV": 0.25, "final-state_part_in_r²SCAN_eV": 0.19}], "in_r²SCAN": {"bader_charge_without_and_with_the_hole_e": [0.44, 0.19], "correction_for_the_hole's_images_already_included_eV": 2.16}}, {"line": "Ge 3d5/2", "atom": "Ge3", "which_is": "surface Ge bonded to H and 3 Ge", "atoms_like_it_with_itself": 1, "bond_lengths_ang": {"H": [1.54], "Ge": [2.45, 2.45, 2.51]}, "height_over_the_clean_face's_outermost_heavy_atom_ang": -0.4, "binding_energy_eV": {"r²SCAN": 34.0, "HSE06": 34.04, "PBEsol": 33.99}, "shifts": [{"from": "the substrate's own line", "eV": {"r²SCAN": 0.2, "HSE06": 0.22, "PBEsol": 0.17}, "initial-state_part_in_r²SCAN_eV": 0.03, "final-state_part_in_r²SCAN_eV": 0.17}], "in_r²SCAN": {"bader_charge_without_and_with_the_hole_e": [0.32, 0.02], "correction_for_the_hole's_images_already_included_eV": 2.17}}], "agreement_of_the_functionals": {"shifts_whose_sign_they_agree_on": 3, "shifts_whose_sign_they_disagree_on": 0, "their_mean_span": "0.06 eV, or 3% of the shifts' mean size"}, "clean_face's_top_atoms'_binding_energies_in_r²SCAN_eV": ["Ge bonded to 3 Ge, 0.0 Å deep: 33.29", "Ge bonded to 4 Ge, 1.6 Å deep: 33.65", "Ge bonded to 3 Ge, 0.8 Å deep: 33.86"], "structure": {"about": "In Å, with z along the outward normal. The atoms with lines are numbered, and the rest of the species and the slab's nearest atoms follow.", "cell_ang": [[11.313, 0.0, 0.0], [0.0, 11.313, 0.0], [0.0, 0.0, 22.0]], "atoms": ["Cl1 0.00 0.00 0.00", "Ge2 0.49 -0.49 -2.08", "Ge3 2.26 -2.26 -1.98", "H 2.64 -2.64 -0.54", "Ge 1.37 -4.17 -3.24", "Ge 4.17 -1.37 -3.24", "Ge -1.42 -1.59 -3.19", "Ge 1.59 1.41 -3.19"]}, "run_times": ["the ground state of a slab in VASP, in PBEsol and then r²SCAN, with its answer to a field (74 atoms): 1,077 s on 16 vCPUs (AMD EPYC).", "the ground state of a slab in VASP, in PBEsol and then r²SCAN and then HSE06 (74 atoms): 1,952 s on 16 vCPUs (Intel Xeon).", "a core hole of a slab in VASP, in PBEsol and then r²SCAN, 3 runs (74 atoms): 442 to 708 s each on 16 vCPUs (AMD EPYC, Intel Xeon).", "a core hole of a slab in VASP, in PBEsol and then r²SCAN and then HSE06, 3 runs (74 atoms): 1,406 to 1,501 s each on 16 vCPUs (AMD EPYC, Intel Xeon)."]}